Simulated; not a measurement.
{"formula": "HfRh2Si2", "space_group": "I4/mmm", "property": "electric field gradients and quadrupole couplings", "method": {"name": "r²SCAN", "program": "dft", "known_error": "In our tests on 74 crystals, 83 quadrupole couplings of various elements lay typically 10% from the measured ones, and within 25% four times in five, though small ones can be far off."}, "notes": ["The gradients are for atoms at rest. Vzz is the tensor's principal value of largest size. A coupling is the size of eQVzz/h, for the isotope's tabulated quadrupole moment Q (Stone, IAEA, INDC(NDS)-0833, 2021).", "Spin–orbit coupling is left out, which can move the gradients at and beside Hf. In our tests it moved some heavy elements' by next to nothing, and Bi's in Bi₂Se₃ by over half."], "caution": "Some of these results are doubtful; see the notes after them.", "structure": {"cell": {"a": 3.907, "c": 9.85}, "sites": [["Hf", "2a", 0, 0, 0], ["Rh", "4d", 0, 0.5, 0.25], ["Si", "4e", 0, 0, 0.384]], "relaxed_in": "r²SCAN", "starting_structure": "a calculated one from the Open Quantum Materials Database"}, "values": {"sites": {"Hf": {"Vzz_1e21_V_per_m2": -5.74, "asymmetry": 0.0, "Vzz_axis": "along c", "isotope": "177Hf", "quadrupole_coupling_size_MHz": 468, "highest_NQR_line_MHz": 100}, "Rh": {"Vzz_1e21_V_per_m2": 2.36, "asymmetry": 0.0}, "Si": {"Vzz_1e21_V_per_m2": -0.35, "asymmetry": 0.0}}}, "ground_state": {"method": "r²SCAN", "program": "dft", "energy_above_hull_meV_per_atom": 40, "magnetic_order": "none"}, "notes_on_the_results": {"notes": ["At Rh and Si, a coarser mesh of k-points may change the gradient by up to a quarter, or by 0.04 × 10²¹ V/m² where it is small."]}, "run_times": {"this_property": ["r²SCAN single point with electric field gradients, 2 runs (5 atoms): 17 s (3,087 k-points) and 28 s (5,400 k-points) on 4 vCPUs (AMD EPYC)."]}}